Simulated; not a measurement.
{"formula": "LaCrC2", "space_group": "Amm2", "property": "relaxed structure and formation energy", "method": {"name": "r²SCAN", "program": "dft", "known_error": "On magnetic metals in our tests, it missed measured formation enthalpies by 0.08 eV per atom and volumes by 2% on average. Its competing phases and elements may have used any of our builds. Put on one zero, their energies agreed within 0.13 meV per atom in nine of ten, but about one magnetic run in fifty ended in another state."}, "notes": ["A learned potential took the relaxation's first steps, and DFT finished it. No distortion of lower symmetry was looked for, except any that an order of spins or orbitals brings, so the crystal may be unstable against one.", "The hull is built from a list of measured and predicted phases of these elements, in the same method. Most of those were relaxed by a learned potential and then loosely by DFT, which in a few left the potential's cell as it was.", "In our tests the cohesive energies of 22 transition metals missed by 0.4 eV per atom on average, and a compound carries its elements' errors in proportion.", "The states at the Fermi level are averaged over about 0.1 eV.", "Our list of phases has no other structure of this formula, so none was compared.", "r²SCAN puts the magnetic metals Cr, Fe and Co too low in energy beside many of their compounds, so one that has been made can seem unstable, most of all where that element is among its competing phases. In our tests, the formation energies of CoSb, Co₂P, Zr₂Co, HfCo₂, FeGe, FeSi and Cr₃Si lay about 0.1 to 0.2 eV per atom above measured ones, but those of Pt's alloys with Cr or Fe (CrPt₃, FePt, FePt₃ and Fe₃Pt) lay about as far below.", "r²SCAN can give a metal moments that are too large, or that the real one lacks, and can choose the wrong order."], "caution": "Some of these results are doubtful; see the notes after them.", "structure": {"cell": {"a": 4.034, "b": 4.741, "c": 6.182}, "sites": [["La", "2a", 0, 0, 0], ["Cr", "2b", 0.5, 0, 0.4089], ["C", "4e", 0.5, 0.1509, 0.7231]], "relaxed_in": "r²SCAN", "before_relaxation": {"source": "a calculated one from the Alexandria database", "space_group": "Amm2", "cell": {"a": 4.141, "b": 4.697, "c": 6.04}, "sites": [["La", "2a", 0, 0, 0], ["Cr", "2b", 0.5, 0, 0.4097], ["C", "4e", 0.5, 0.1528, 0.731]]}}, "values": {"formation_energy_eV_per_atom": -0.175, "energy_above_hull_meV_per_atom": 85, "cohesive_energy_eV_per_atom": 5.84, "band_gap_eV": 0.0, "states_at_fermi_level_per_eV_per_atom": 0.34, "unenhanced_sommerfeld_coefficient_mJ_per_K2_per_mol_of_atoms": 0.81, "density_g_per_cm3": 6.04, "volume_Å3_per_atom": 14.78, "magnetic_order": "antiferromagnetic", "kind_of_order_is_decided_in_this_method": true, "net_moment_μB_per_formula_unit": 0.0, "dimensions_of_bonding": 3, "is_polar": true, "nearest_neighbours_Å": {"C–C": 1.43, "Cr–C": 2.01, "La–C": 2.74}, "neighbours": {"La": "8 C (4 at 2.74 and 4 at 2.95 Å), 6 Cr (4 at 3.16 and 2 at 3.23 Å) and 4 La at 3.90 Å", "Cr": "4 C (2 at 2.01 and 2 at 2.07 Å) and 6 La (4 at 3.16 and 2 at 3.23 Å)", "C": "1 C at 1.43 Å, 2 Cr at 2.01 and 2.07 Å and 4 La (2 at 2.74 and 2 at 2.95 Å)"}, "shortest_distances_of_other_pairs_Å": {"Cr–Cr": 3.9}, "lowest_mixture_of_other_formulas": [{"formula": "La3Cr2C6", "space_group": "P6_3/m", "share_of_atoms": 0.917, "formation_energy_eV_per_atom": -0.283, "structure_is_by_analogy": true}, {"formula": "Cr", "share_of_atoms": 0.083}], "energy_above_that_mixture_meV_per_atom": 85}, "notes_on_the_results": {"notes": ["Through its 8 C, La shares faces with 2 La, edges with 4 La and 8 Cr, and corners with 8 La. Through its 4 C, Cr shares edges with 8 La, and corners with 4 Cr (Cr–C–Cr 145°).", "The formation energy is relative to double hcp La, antiferromagnetic bcc Cr and graphite.", "In its magnetic order, a distortion shifts atoms by up to 0.02 Å, which is averaged out in the structure that is given."]}, "run_times": {"relaxation_and_ground_state": ["The learned potential PET-OMat, first guess at the structure, which DFT may not use (4 atoms): 8 s on 4 vCPUs (AMD EPYC).", "r²SCAN single point, 16 runs: from 6 s (4 atoms, 150 k-points, spin-polarised) to 19 s (8 atoms, 288 k-points, spin-polarised, light settings) on 4 vCPUs, summing to 3.4 min.", "r²SCAN single point, 7 runs (spin-polarised): from 12 s (16 atoms, 144 k-points, light settings) to 1.9 min (16 atoms, 900 k-points) on 16 vCPUs (Intel Xeon), summing to 3.6 min.", "r²SCAN relaxation, 7 runs (spin-polarised): from 11 s (4 atoms, 640 k-points, 7 steps) to 39 s (16 atoms, 168 k-points, 8 steps) on 16 vCPUs (Intel Xeon), summing to 2.6 min.", "r²SCAN single point with band energies (16 atoms, 900 k-points, bands at 198 k-points, spin-polarised): 92 s on 16 vCPUs (Intel Xeon).", "Together these used 2.3 vCPU-hours."]}}